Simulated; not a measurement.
{"formula": "La5Si3N9", "space_group": "Cmce", "property": "electric field gradients and quadrupole couplings", "method": {"name": "r²SCAN", "program": "dft", "known_error": "In our tests on 74 crystals, 83 quadrupole couplings of various elements lay typically 10% from the measured ones, and within 25% four times in five, though small ones can be far off."}, "notes": ["The gradients are for atoms at rest. Vzz is the tensor's principal value of largest size. A coupling is the size of eQVzz/h, for the isotope's tabulated quadrupole moment Q (Stone, IAEA, INDC(NDS)-0833, 2021). A site's number counts its element's sites in the structure's order.", "The remaining notes are on the crystal's structure and ground state.", "The gap in r²SCAN is typically 20 to 30% too narrow, by our tests."], "caution": "Some of these results are doubtful; see the notes after them.", "values": {"sites": {"La1": {"Vzz_1e21_V_per_m2": 9.92, "asymmetry": 0.47, "isotope": "139La", "quadrupole_coupling_size_MHz": 49.4, "highest_NQR_line_MHz": 10.3}, "La2": {"Vzz_1e21_V_per_m2": -14.1, "asymmetry": 0.35, "isotope": "139La", "quadrupole_coupling_size_MHz": 70.1, "highest_NQR_line_MHz": 14.8}, "La3": {"Vzz_1e21_V_per_m2": 21.6, "asymmetry": 0.09, "isotope": "139La", "quadrupole_coupling_size_MHz": 108, "highest_NQR_line_MHz": 23.1}, "La4": {"Vzz_1e21_V_per_m2": -12.3, "asymmetry": 0.6, "isotope": "139La", "quadrupole_coupling_size_MHz": 61.4, "highest_NQR_line_MHz": 12.7}, "Si1": {"Vzz_1e21_V_per_m2": -2.75, "asymmetry": 0.42}, "Si2": {"Vzz_1e21_V_per_m2": -2.53, "asymmetry": 0.53}, "Si3": {"Vzz_1e21_V_per_m2": -2.12, "asymmetry": 0.55}, "N1": {"Vzz_1e21_V_per_m2": 0.53, "asymmetry": 0.34, "Vzz_axis": "along a", "isotope": "14N", "quadrupole_coupling_size_MHz": 0.264, "highest_NQR_line_MHz": 0.221}, "N2": {"Vzz_1e21_V_per_m2": -0.68, "asymmetry": 0.05, "Vzz_axis": "at 24° to its shortest bond (to Si)", "isotope": "14N", "quadrupole_coupling_size_MHz": 0.335, "highest_NQR_line_MHz": 0.256}, "N3": {"Vzz_1e21_V_per_m2": -1.74, "asymmetry": 0.85, "Vzz_axis": "at 76° to its shortest bond (to Si)", "isotope": "14N", "quadrupole_coupling_size_MHz": 0.861, "highest_NQR_line_MHz": 0.827}, "N4": {"Vzz_1e21_V_per_m2": 1.8, "asymmetry": 0.37, "Vzz_axis": "at 32° to its shortest bond (to Si)", "isotope": "14N", "quadrupole_coupling_size_MHz": 0.889, "highest_NQR_line_MHz": 0.748}, "N5": {"Vzz_1e21_V_per_m2": 1.22, "asymmetry": 0.47, "Vzz_axis": "at 85° to its shortest bond (to Si)", "isotope": "14N", "quadrupole_coupling_size_MHz": 0.602, "highest_NQR_line_MHz": 0.522}, "N6": {"Vzz_1e21_V_per_m2": 1.22, "asymmetry": 0.55, "Vzz_axis": "at 44° to its shortest bond (to Si)", "isotope": "14N", "quadrupole_coupling_size_MHz": 0.601, "highest_NQR_line_MHz": 0.534}}}, "structure": {"cell": {"a": 10.677, "b": 11.435, "c": 16.032}, "sites": [["La", "8d", 0.2068, 0, 0], ["La", "8f", 0, 0.0038, 0.3863], ["La", "8f", 0, 0.0179, 0.8378], ["La", "16g", 0.2106, 0.2436, 0.6305], ["Si", "8e", 0.25, 0.0357, 0.25], ["Si", "8f", 0, 0.2223, 0.2737], ["Si", "8f", 0, 0.2381, 0.4824], ["N", "8f", 0, 0.1365, 0.0444], ["N", "8f", 0, 0.1626, 0.7056], ["N", "8f", 0, 0.2299, 0.8757], ["N", "16g", 0.1246, 0.1304, 0.2575], ["N", "16g", 0.1312, 0.1471, 0.4996], ["N", "16g", 0.2382, 0.0354, 0.8453]], "relaxed_in": "r²SCAN", "starting_structure": "a calculated one from the Materials Project"}, "ground_state": {"method": "r²SCAN", "program": "dft", "energy_above_hull_meV_per_atom": 0, "magnetic_order": "none"}, "notes_on_the_results": {"notes": ["By Löwdin's projections, N3's p orbital along the axis of Vzz holds 1.53 electrons, and the two across it 1.48 each on average; N4's p orbital along the axis of Vzz holds 1.44 electrons, and the two across it 1.53 each on average; N5's p orbital along the axis of Vzz holds 1.43 electrons, and the two across it 1.43 each on average. These counts move charge from anions to cations, so they compare only between sites with like neighbours, and to about 0.03 electron. In our tests an imbalance of under 0.2 electron followed the gradient poorly.", "Where the asymmetry is near 1, Vzz's sign and axis say little."]}, "run_times": {"this_property": ["r²SCAN single point with electric field gradients (68 atoms, 48 k-points): 30 s on 16 vCPUs (AMD EPYC).", "r²SCAN single point (68 atoms, 48 k-points): 51 s on 16 vCPUs (AMD EPYC).", "Together these used 22 vCPU-minutes."]}}